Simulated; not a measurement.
{"formula": "Ti2Ta4W3", "space_group": "P-3m1", "property": "electric field gradients and quadrupole couplings", "method": {"name": "r²SCAN", "program": "dft", "known_error": "In our tests on 74 crystals, none a known magnet or with a U, 83 quadrupole couplings lay typically 10% from the measured ones, but small ones can be far off, and in four salts with nearly degenerate d orbitals Fe's Mössbauer splittings were mostly 1.6 to 3 times too large."}, "notes": ["The gradients are for atoms at rest. Vzz is the tensor's principal value of largest size. A coupling is the size of eQVzz/h, for the isotope's tabulated quadrupole moment Q (Stone, IAEA, INDC(NDS)-0833, 2021). A site's number counts its element's sites in the structure's order.", "Spin–orbit coupling is left out, which can move the gradients at and beside Ta and W. In our tests it moved some heavy elements' by next to nothing, and Bi's in Bi₂Se₃ by over half.", "We haven't compared a gradient at W1 and W2 with measurement, so the known error doesn't cover it.", "The gradients are those of the magnetic state, whose order, uneven filling of the orbitals or slight distortion can give a site a gradient or an asymmetry that the structure's symmetry forbids. Where it makes a site's atoms differ, the largest is given. An NQR line leaves out the hyperfine field of that order, which would split it."], "caution": "Some of these results are doubtful; see the notes after them.", "structure": {"cell": {"a": 4.554, "c": 8.475}, "sites": [["Ti", "2d", "1/3", "2/3", 0.2291], ["Ta", "2c", 0, 0, 0.3323], ["Ta", "2d", "1/3", "2/3", 0.8891], ["W", "1a", 0, 0, 0], ["W", "2d", "1/3", "2/3", 0.5564]], "relaxed_in": "r²SCAN", "starting_structure": "a calculated one from the Alexandria database"}, "values": {"sites": {"Ti": {"Vzz_1e21_V_per_m2": -0.6, "asymmetry": 0.0, "Vzz_axis": "along c (along its bonds to Ta and W)", "isotope": "49Ti", "quadrupole_coupling_size_MHz": 3.61, "highest_NQR_line_MHz": 0.774}, "Ta1": {"Vzz_1e21_V_per_m2": -3.4, "asymmetry": 0.0, "isotope": "181Ta", "quadrupole_coupling_size_MHz": 261, "highest_NQR_line_MHz": 55.8}, "Ta2": {"Vzz_1e21_V_per_m2": -2.52, "asymmetry": 0.0, "isotope": "181Ta", "quadrupole_coupling_size_MHz": 193, "highest_NQR_line_MHz": 41.4}, "W1": {"Vzz_1e21_V_per_m2": -1.12, "asymmetry": 0.0}, "W2": {"Vzz_1e21_V_per_m2": 3.78, "asymmetry": 0.0}}}, "ground_state": {"method": "r²SCAN", "program": "dft", "energy_above_hull_meV_per_atom": 47, "magnetic_order": "antiferromagnetic"}, "notes_on_the_results": {"notes": ["At Ta1, Ta2, W1 and W2, a coarser mesh of k-points may change the gradient by up to a quarter, or by 0.04 × 10²¹ V/m² where it is small.", "The remaining notes are on the crystal's structure and ground state.", "DFT often gives a metal weak moments that the real one lacks, so this one's may not be real."]}, "run_times": {"this_property": ["r²SCAN single point with electric field gradients, 2 runs (9 atoms, spin-polarised): 77 s (1,536 k-points) and 2.1 min (3,087 k-points) on 16 vCPUs (AMD EPYC)."]}}